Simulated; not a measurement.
{"formula": "Y3SbSe2", "space_group": "Immm", "property": "orbital make-up of the electronic states", "method": {"name": "r²SCAN+rVV10, with Löwdin's projections of the states", "program": "our DFT code", "known_error": "In our tests on 61 crystals, our DFT code and VASP agreed within 0.05 eV on a centre and 1 point on a share nine times in ten, but another choice of orbitals often changes a share by 10 to 60% of itself, and typically moves a centre by 0.1 eV, or by 0.3 for an early metal's d and 0.7 for a metal's p."}, "notes": ["Our DFT code projects the states on free atoms' orbitals, made orthogonal by Löwdin's method, and our own script averages over energy, so counts and shares are approximate.", "A shell's centre is the mean energy of the middle 80% of its filled states, over all its element's atoms, and its marks are the means around their 10% and 90% points. Its count includes its share of the bonds, so a formally empty shell has one too.", "Energies are from the Fermi level, and states are counted down to −17 eV. A shell may have gaps between its marks, so its centre is a mean and needn't be a level. Weight in a distant band can pull a mark far out, and the centre too.", "Densities of states are of both spins, and are converged to about 5%, except beside narrow peaks and in dips. Those at the Fermi level are averaged over about 0.1 eV, so beside a steep edge they take in its tail.", "The rest of the states lies in shells that aren't named, such as most elements' outer s, or in no orbital, as between the atoms. Most metals' empty p shells aren't projected on, so their neighbours' counts and shares take in part of that weight.", "The d shell of Y is wide enough to take in part of the neighbours' states, so its weight in the filled states and at the Fermi level can be too high.", "These states are calculated without spin–orbit coupling, which would split Sb 5p and Se 4p."], "values": {"filled_shells": {"Y 4d": {"electrons_per_atom": 2.1, "centre_eV": null, "lower_mark_eV": null, "upper_mark_eV": -0.4}, "Sb 5s": {"electrons_per_atom": 1.5, "centre_eV": -10.26, "lower_mark_eV": -10.5, "upper_mark_eV": -9.2}, "Sb 5p": {"electrons_per_atom": 3.9, "centre_eV": -3.23, "lower_mark_eV": -4.9, "upper_mark_eV": -2.3}, "Se 4p": {"electrons_per_atom": 4.6, "centre_eV": -5.15, "lower_mark_eV": -6.1, "upper_mark_eV": -4.0}}, "states_at_the_fermi_level_per_eV_per_atom": 0.42, "mean_states_per_eV_per_atom_in_ranges_from_the_fermi_level": {"−1.5 to 0 eV": 0.22, "−0.3 to 0 eV": 0.36, "0 to 0.3 eV": 0.48, "0 to 1.5 eV": 0.68}, "shares_at_the_fermi_level_percent": {"Y 4d": 83, "Se 4p": 5, "Sb 5p": 5, "the rest": 7}, "states_at_the_fermi_level_per_eV_per_atom_of_its_element": {"Y 4d": 0.7, "Sb 5s": 0.006, "Sb 5p": 0.11, "Se 4p": 0.068}}, "structure": {"cell": {"a": 4.168, "b": 5.913, "c": 12.475}, "sites": [["Y", "2a", 0, 0, 0], ["Y", "4i", 0, 0, 0.3263], ["Sb", "2d", 0.5, 0, 0.5], ["Se", "4j", 0.5, 0, 0.165]], "relaxed_in": "r²SCAN+rVV10", "starting_structure": "a calculated one from the Alexandria database"}, "ground_state": {"method": "r²SCAN+rVV10", "program": "our DFT code", "energy_above_hull_meV_per_atom": 7, "magnetic_order": "none"}, "notes_on_the_results": {"notes": ["Part of Y 4d lies far down, among the s bands, which pull its lower mark down to −9.7 eV, and can pull its centre too, which comes out at −3.67 eV, so neither is given as a value.", "Within 1.5 eV of the Fermi level the density of states, per eV and atom and averaged over about 0.1 eV, is highest (0.99) at the upper end of that range. Within 1.5 eV of the Fermi level it is lowest (0.070) at the lower end of that range."]}, "run_times": {"this_property": ["Our DFT code, r²SCAN+rVV10 single point with density of states (6 atoms, 9×9×9 k-mesh, 17×17×17 k-mesh for the density of states): 28 s on 16 vCPUs (AMD EPYC)."]}}